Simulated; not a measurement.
{"formula": "MgHg3Te4", "space_group": "I-42m", "property": "second-order optical susceptibility", "method": {"name": "r²SCAN perturbation theory to third order, for the electrons at low frequency with the ions held, on the structure from r²SCAN+rVV10", "program": "The DFT code, with our own scripts for the figures over directions", "known_error": "The error of these figures isn't known, since our tests against measurement counted no such run."}, "notes": ["The response has local fields but no excitons, and keeps r²SCAN's own gap, which is about 0.4 eV on its k-mesh, though a mesh can miss the band edges.", "A direction in square brackets is a lattice vector's.", "If spin–orbit coupling, which this response leaves out, makes the real gap narrower than r²SCAN's is without it, the electrons' response is probably larger, and if it closes or inverts the gap these values don't hold.", "The remaining notes are on the crystal's structure and ground state.", "The ground state's two gaps alone don't show whether spin–orbit coupling has inverted the bands.", "With spin–orbit coupling a gap in r²SCAN+rVV10 is usually too narrow, unless the bands are inverted, so it needn't be nearer the real one than the gap without."], "caution": "Some of these results are doubtful; see the notes after them.", "structure": {"cell": {"a": 6.502, "c": 13.008}, "sites": [["Mg", "2a", 0, 0, 0], ["Hg", "2b", 0, 0, 0.5], ["Hg", "4d", 0, 0.5, 0.25], ["Te", "8i", 0.2471, 0.2471, 0.1236]], "relaxed_in": "r²SCAN+rVV10", "starting_structure": "a calculated one from the Alexandria database"}, "values": {"powder_d_pm_per_V": null, "largest_d_with_pump_and_harmonic_polarised_alike_pm_per_V": null}, "ground_state": {"method": "r²SCAN+rVV10", "program": "dft", "energy_above_hull_meV_per_atom": 13, "magnetic_order": "none"}, "notes_on_the_results": {"notes": ["This run failed a check, so its figures are only in these notes, as calculated, and aren't given as values. In r²SCAN+rVV10 the least direct gap is only 0.41 eV, under our limit of 0.7 eV, below which a response of third order depends strongly on the gap, and may not be converged.", "d = χ⁽²⁾/2 in pm/V, with x, y and z along a, b and c: d₁₄ = +286, and symmetry gives the rest.", "Kurtz and Perry's root mean square over orientations, as for a powder, is 242 pm/V. With the pump and its harmonic polarised alike, d reaches 331 pm/V, along [221].", "The electrons' refractive index at low frequency is 3.243 for light polarised across c and 3.225 along it. Miller's ratio, the powder's d over the cube of the mean susceptibility of 9.48, is 0.284 pm/V. The run bounds its own numerical error at 1.92 pm/V in an entry of d.", "The remaining notes are on the crystal's structure and ground state.", "In r²SCAN+rVV10, a gap as narrow as this crystal's is often half the real one, or less."]}, "run_times": {"this_property": ["r²SCAN DFPT Raman tensors and χ⁽²⁾ with their ground state (8 atoms, 4×4×4 k-mesh, 7×7×7 k-mesh for the density and further k-points of its own for the field's response): 8.2 min on 16 vCPUs (AMD EPYC)."]}}